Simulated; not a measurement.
{"formula": "NaClO2", "space_group": "C2/c", "property": "elastic stiffness", "method": {"name": "r²SCAN, from the stresses under strains of about 1% with the atoms relaxed, at 0 K", "program": "dft", "known_error": "In our tests of r²SCAN on semiconductors and insulators without moments, the bulk modulus was typically 6% from the measured one (167 crystals), and the shear modulus 4%, mostly too high (57)."}, "notes": ["The constants are the independent ones, in Voigt's notation, with x along a and y in the plane of a and b.", "The first three moduli are a polycrystal's, as Hill's means of Reuss's and Voigt's bounds, and they give the sound speeds and the Debye temperature. The hydrostatic bulk modulus is a single crystal's, in the limit of zero pressure. The minimum conductivity is Cahill's estimate of what vibrations alone would carry in the same solid fully disordered, at high temperature, and isn't the crystal's.", "An elastically stable crystal can still have unstable vibrations.", "The remaining notes are on the crystal's structure and ground state.", "The gap in r²SCAN is typically 20 to 30% too narrow, by our tests."], "values": {"bulk_modulus_GPa": 27.6, "shear_modulus_GPa": 14.2, "young_modulus_GPa": 36.4, "poisson_ratio": 0.28, "elastically_stable": true, "elastic_constants_GPa": {"C11": 86.4, "C12": 19.2, "C13": 21.2, "C22": 42.5, "C23": 6.7, "C33": 52.4, "C44": 8.7, "C55": 17.0, "C66": 11.1, "C15": -14.8, "C25": -0.9, "C35": -7.4, "C46": -3.7}, "density_g_per_cm3": 2.55, "hydrostatic_bulk_modulus_GPa": 24.6, "bulk_modulus_bounds_GPa": [24.6, 30.6], "shear_modulus_bounds_GPa": [12.1, 16.3], "universal_anisotropy_index": 2.0, "bulk_over_shear_modulus": 1.94, "young_moduli_along_x_y_z_GPa": [62.5, 37.7, 46.0], "linear_compressibilities_along_x_y_z_per_TPa": [5.66, 18.7, 16.2], "longitudinal_sound_speed_km_per_s": 4.27, "transverse_sound_speed_km_per_s": 2.36, "mean_sound_speed_km_per_s": 2.63, "debye_temperature_K": 319, "minimum_lattice_thermal_conductivity_W_per_m_K": 0.83}, "measured": ["Measured: density 2.5 g/cm³.", "Measured: density 2.468 g/cm³."], "structure": {"cell": {"a": 6.517, "b": 6.386, "c": 6.43, "beta": 118.31}, "sites": [["Na", "4e", 0, 0.1294, 0.25], ["Cl", "4e", 0, 0.649, 0.25], ["O", "8f", 0.136, 0.2069, 0.6583]], "relaxed_in": "r²SCAN", "starting_structure": "a calculated one from the Materials Project"}, "ground_state": {"method": "r²SCAN", "program": "dft", "energy_above_hull_meV_per_atom": 339, "magnetic_order": "none"}, "run_times": {"this_property": ["r²SCAN relaxation in a fixed cell for the elastic constants, 9 runs (8 atoms, 192 k-points): from 5 s (1 step) to 16 s (5 steps) on 16 vCPUs (Intel Xeon), summing to 90 s."]}}